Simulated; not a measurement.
{"formula": "Sr2ZrTe4", "space_group": "Pbam", "property": "dielectric response", "method": {"name": "r²SCAN perturbation theory for the field, and r²SCAN+rVV10 finite displacements for the vibrations, at 0 K", "program": "dft", "known_error": "In our tests against measurements, in r²SCAN, electronic permittivities over 5, in transition metals' compounds, were typically 16% too high (12 crystals)."}, "notes": ["In our tests on crystals that have gaps under 1.5 eV and no Pb or Bi, the electronic permittivity was up to 40% off.", "The indices and the reflectance, at normal incidence, hold well below the gap and above the vibrations, and the polarisability is by Clausius and Mossotti's relation. A single permittivity is a mean over directions, and the single index and the reflectance follow from the mean electronic permittivity. The principal indices are listed lowest first, and the birefringence is their spread.", "Tensors have x along a and y in the plane of a and b, and a Born tensor is that of the atom at its site's listed position, with a row for each direction of the field. An element's sites are numbered in the structure's order.", "The listed frequencies are harmonic, at Γ and transverse, with each degenerate set given once, and a negative one is imaginary. Stability away from Γ wasn't calculated.", "The values leave out spin–orbit coupling.", "The remaining notes are on the crystal's structure and ground state.", "Without spin–orbit coupling, a narrow gap in r²SCAN+rVV10 of a compound of Sb, Te, Hg or Tl can be too wide as well as too narrow.", "With spin–orbit coupling a gap in r²SCAN+rVV10 is usually too narrow, so it needn't be nearer the real one than the gap without."], "caution": "Some of these results are doubtful; see the notes after them.", "values": {"static_permittivity": null, "electronic_permittivity": 8.71, "ionic_permittivity": null, "refractive_index": 2.95, "principal_refractive_indices": [2.723, 2.895, 3.213], "birefringence": 0.489, "reflectance_below_the_gap": 0.244, "electronic_polarisability_Å3_per_formula_unit": 41.9, "static_permittivity_tensor": null, "electronic_permittivity_tensor": [[7.42, 0, 0], [0, 8.38, 0], [0, 0, 10.3]], "born_charges_e": [{"site": "Sr", "mean": 2.5, "tensor": [[3.04, 0.39, 0], [0.81, 2.43, 0], [0, 0, 2.04]]}, {"site": "Zr", "mean": 5.88, "tensor": [[3.51, -0.62, 0], [-0.53, 5.38, 0], [0, 0, 8.75]]}, {"site": "Te1", "mean": -2.93, "tensor": [[-2.67, -0.35, 0], [-0.49, -1.91, 0], [0, 0, -4.21]]}, {"site": "Te2", "mean": -2.52, "tensor": [[-2.13, 0.36, 0], [0.51, -3.21, 0], [0, 0, -2.21]]}], "infrared_active_frequencies_cm-1": [-24, 41, 54, 63, 65, 69, 71, 97, 103, 126, 130, 140, 147, 155, 156, 187, 202], "permittivity_that_each_adds": null, "other_optical_frequencies_cm-1": [-20, 41, 42, 55, 62, 72, 90, 90, 92, 92, 103, 105, 111, 111, 112, 117, 127, 133, 134, 147, 148, 148], "highest_polar_longitudinal_frequency_cm-1": 211}, "structure": {"cell": {"a": 8.218, "b": 13.367, "c": 4.445}, "sites": [["Sr", "4g", 0.0968, 0.3206, 0], ["Zr", "2b", 0, 0, 0.5], ["Te", "4g", 0.2282, 0.0511, 0], ["Te", "4h", 0.1186, 0.7975, 0.5]], "relaxed_in": "r²SCAN+rVV10", "starting_structure": "a guess, made by putting other elements into a known structure and scaling its cell"}, "ground_state": {"method": "r²SCAN+rVV10", "program": "dft", "energy_above_hull_meV_per_atom": 88, "magnetic_order": "none"}, "notes_on_the_results": {"notes": ["The least direct gap is only 0.50 eV in r²SCAN+rVV10, whose gaps are usually too narrow, so the electronic permittivity and the figures that grow with it may be too large. In our tests r²SCAN's ε∞ was 7% above measurement in GaAs, but 29% in Cu₂O, whose band edge has d states.", "The static permittivity is too unsure to count as a result. A vibration at Γ is imaginary, at 24i cm⁻¹, so in r²SCAN+rVV10 the crystal would distort, unless zero-point motion or heat holds it. The ions' response holds only at a minimum. Moving the atoms along the vibration at 24i cm⁻¹ would lower the space group to Pba2. From the electrons and the real vibrations alone, the static permittivity would be 14.6 along a, 16.9 along b and 34.5 along c, with a mean of 22.0. That leaves out a polar vibration that came out imaginary or at zero, so a real crystal's value may be far higher for a field along that vibration's dipole.", "The lowest optical vibration's kinetic energy is 76% Zr and 14% Te, and the highest one's 72% Zr and 27% Te.", "By site, the lowest vibration's kinetic energy is 76% Zr and 13% Te2.", "The structure's symmetry forbids piezoelectricity."]}, "run_times": {"this_property": ["r²SCAN+rVV10 finite-difference Γ-point phonons with their ground state, 2 runs (14 atoms): 3.1 min (72 k-points) and 21 min (336 k-points) on 16 vCPUs (Intel Xeon).", "r²SCAN DFPT permittivity and Born charges with their ground state (14 atoms, 72 k-points, further k-points of its own for the field's response): 3.9 min on 16 vCPUs (Intel Xeon).", "Together these used 7.6 vCPU-hours."]}}